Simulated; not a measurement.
{"property": "binding of a point defect to a dislocation", "host": "C", "host_structure": "diamond-cubic", "dislocation": "30° Shockley partial", "burgers_vector": "1/6⟨112⟩, 1.45 Å long", "line": "⟨110⟩", "glide_plane": "{111}", "form": "glide set, with its core atoms paired along the line", "defect": "Si in place of C", "series": ["Substitutes for C, and its vacancy, at the 30° Shockley partial in diamond, by defect", "Si in place of C at the dislocations of diamond, by dislocation", "Substitutional Si at the 30° Shockley partial in diamond-cubic elements, by host"], "definition": "The defect's energy in the perfect crystal less that at its best place found at the core, each over the same cell without it, so that a positive value means attraction. The defect is defined by the atoms added and removed, and may take any shape. The main value has the Fermi level at the middle of each method's own gap, and on each side the charge that HSE06 makes stable there, among those found. The cores' own bands keep their filling.", "cell": "A periodic cell of 576 atoms, 10.1 Å long along the line, has two straight dislocations of opposite sign, joined by a ribbon of intrinsic stacking fault. Each lies 11 Å from the nearest other, and the cell was strained to cancel its mean stress, except along the line. One dislocation takes the defect.", "method": "Plane-wave PAW DFT in our DFT code, at 0 K, with no vibrations or spin–orbit coupling. Every run has a cutoff of 330 eV (the middle of its fade, and below the program's default for many elements) and Gaussian smearing of 0.01 eV. r²SCAN relaxed the structures, at its own lattice. The values in HSE06 and a dielectric-dependent r²SCAN hybrid (17.3% exact exchange, which is 1/ε∞ in r²SCAN) are single points on those. Each supercell's energy follows our DFT code's search for lower electronic states, magnetic ones included. The reference is a perfect supercell of 576 atoms with the same length along the line. Forces are under 0.02 eV/Å, at the k-point (¼, ¼, ¼). Charged cells have Kumagai and Oba's correction, with r²SCAN's static permittivity (a mean of 5.8), and the two cells are aligned by the potential at the atoms farthest from the cores. A charge counts only where our own test finds its carriers bound to the defect, and not spread through the cell or along a core. A carrier that only a hybrid's own relaxation would trap is missed.", "search": "At the core the learned potential PET-MAD made 79 relaxations, from unlike sites and from random leaps. At each charge of the main search another learned potential relaxed 56 starts. DFT relaxed 17 structures: the lowest of those and some sites picked for their strain or bonding, and at other charges its own lowest and some with a bond opened. The perfect crystal was searched likewise, with 3 in DFT.", "known_errors": "This kind of calculation missed its small check against measurements. In Si, r²SCAN binds neutral O 44% and neutral B 90% more strongly than measured, and neutral Au 53% more weakly, though measurements average over sites. A weaker check of sites, mostly against images of nitride alloys, passed with 9 of 10: in eight cases in GaN, AlN and diamond (four from one experiment) r²SCAN puts the solute on the observed side of the core, as its size alone would, and in GaN it picks the dislocation that gathers more Al, but not the one that gathers more Mg. Binding energies in other hosts, and the charge levels, are unchecked. In 15 repeats, a cell with 1.8 times the atoms changed r²SCAN's binding by 0.025 eV (3%) on average, and by up to 0.08 eV (20%) for a charged dopant in GaAs. In 5, a longer line changed it by 0.016 eV (1%) on average. In 29 random cases, two searches from different seeds, one twice as wide and neither with exchanges of atoms, gave main values within 0.05 eV in 25. For a vacancy and an interstitial in SiC they differed by 0.6 and 0.7 eV (19 and 66%). In 6 cases the energy at some charge differed by over 0.1 eV, so the other charges and the levels are less sure. On 67 bindings in 14 semiconductors, r²SCAN in VASP differed by 0.024 eV (2%) on average, and at most by 0.18 eV (43%), for Cu in InP. That leaves out five in which VASP ended in another spin state, and those in which it gave no value. In 58 tests of r²SCAN, PBEsol and RPBE on small cells, these settings gave forces within 0.5% of those at 600 eV with the default cores.", "charge": {"at_the_core": 0, "in_the_perfect_crystal": 0}, "binding_energy_eV": {"r²SCAN": 1.75, "HSE06": 1.78, "dielectric-dependent r²SCAN hybrid": 1.79}, "agreement": "All find attraction. They span 0.04 eV, or 2% of their mean size.", "second_code": {"about": "r²SCAN single points on the same structures and k-points, in VASP at 520 eV with its own PAW files and from the same starting moments, with the charge 0 on both sides.", "binding_eV": {"VASP": 1.73, "our DFT code": 1.75}}, "by_charge": {"+2": {"r²SCAN at the core": "leaves holes in a band", "r²SCAN in the perfect crystal": "leaves holes in a band"}, "0": {"r²SCAN at the core": "4 C at 1.70–1.80 Å, 0.0 μB", "r²SCAN in the perfect crystal": "4 C at 1.72 Å, 0.0 μB", "binding_eV": {"r²SCAN": 1.75, "HSE06": 1.78}}, "−1": {"r²SCAN at the core": "5 C at 1.74–2.11 Å, 1.0 μB", "r²SCAN in the perfect crystal": "not calculated"}, "−2": {"r²SCAN at the core": "5 C at 1.74–2.07 Å, 0.0 μB", "r²SCAN in the perfect crystal": "leaves electrons in a band"}}, "charge_levels": {"about": "Transitions between the charges that count, in eV above the perfect crystal's valence edge, so with no shallow, hydrogen-like ones. HSE06 has only the charges that r²SCAN makes stable in or near its gap, at the core or in the crystal. The core's are given only within the window in which the clean core stays neutral, as judged by the clean array's bands and by opening a bond to trap two carriers. Here it's narrowed by a deeper trap, which separate runs found by relaxing a guest's charged form without the guest.", "r²SCAN": {"crystal's_gap": 4.38, "in_the_perfect_crystal": "none found", "window": [0.07, 3.77], "at_the_core": {"0/−1": 3.18, "−1/−2": 3.44}, "binding_eV_with_the_Fermi_level_at_the_window's_ends": [1.75, 2.66]}, "HSE06": {"crystal's_gap": 5.29, "in_the_perfect_crystal": "none found", "window": [0.07, 4.58], "at_the_core": {"0/−1": 3.96, "−1/−2": 3.97}, "binding_eV_with_the_Fermi_level_at_the_window's_ends": [1.78, 3.01]}}, "by_place": {"about": "r²SCAN's binding at each unlike place that it relaxed, with the charge 0 there and in the perfect crystal.", "columns": ["x from the core's middle (Å)", "y", "the clean site's volume (% over the crystal's)", "nearest atoms", "binding (eV)"], "rows": [[-0.2, -1.8, 8.4, "4 C at 1.70–1.80 Å", 1.75], [-0.2, -1.8, 7.0, "4 C at 1.70–1.80 Å", 1.66], [1.2, -1.3, 7.7, "4 C at 1.74–1.78 Å", 1.59], [1.4, 0.2, 9.7, "4 C at 1.74–1.78 Å", 1.36], [0.1, 0.8, 4.5, "4 C at 1.69–1.85 Å", 0.68], [5.2, 6.4, 0.0, "4 C at 1.72 Å", 0.0, "between the dislocations"], [-0.6, 2.9, -6.0, "4 C at 1.70–1.72 Å", -0.9]]}, "structures_in_r²SCAN": {"about": "Of the main states. Atoms are given in Å from the guest, with z along the line, and at the core y normal to {111}. The crystal's nearest neighbours are 1.54 Å apart. A Löwdin charge depends on its basis, and suits only a comparison of the two places.", "clean_core": {"period_ang": 5.03, "in_5.03_ang_of_line": {"rings_of_3_4_5_or_7_atoms": {"5": 3}, "atoms_without_their_four_usual_neighbours": {}}, "shortest_and_longest_bonds_ang": {"C–C": [1.47, 1.71]}, "least_and_greatest_bond_angle_deg": [91, 125]}, "at_the_core": {"ang_from_the_core's_middle": 1.8, "side": "away from the extra half-plane (stretched)", "clean_site's_Voronoi_volume_percent_over_the_crystal's": 8.4, "clean_site's_neighbours": {"C": 4}, "electron's_potential_energy_at_the_clean_site_over_the_far_atoms'_eV": -0.22, "nearest_atoms": "4 C at 1.70–1.80 Å", "ang_off_its_site": 0.07, "host_atoms_that_moved_over_0.3_bonds": 0, "Lowdin_charge_e": 1.22, "moment_added_to_the_cell_muB": 0.0, "atoms": ["Si 0.00 0.00 0.00", "C -0.93 0.52 1.33", "C -0.03 -1.77 0.07", "C 1.67 0.51 0.35", "C -0.90 0.55 -1.46", "C 2.27 -0.09 -0.96", "C -1.01 2.04 1.03", "C -0.05 -0.03 -2.52", "C 0.72 -2.19 -1.15", "C -0.03 -0.04 2.59", "C -2.32 -0.07 1.20", "C -1.52 -2.18 0.00", "C 0.72 -2.18 1.39", "C 1.67 2.03 0.59", "C -2.32 -0.06 -1.38", "C 1.52 0.45 -2.23"]}, "in_the_perfect_crystal": {"nearest_atoms": "4 C at 1.72 Å", "ang_off_its_site": 0.0, "host_atoms_that_moved_over_0.3_bonds": 0, "Lowdin_charge_e": 1.27, "moment_added_to_the_cell_muB": 0.0, "relaxation_volume_from_the_cell's_pressure_ang3": 9.0, "atoms": ["Si 0.00 0.00 0.00", "C 0.81 -0.58 1.40", "C 0.81 -0.58 -1.40", "C -1.62 -0.58 0.00", "C 0.00 1.72 0.00", "C 0.01 -0.01 -2.56", "C 0.01 -0.01 2.56", "C -2.23 -0.01 -1.27", "C -2.23 -0.01 1.27", "C -0.74 2.10 -1.27", "C -0.74 2.10 1.27", "C 1.47 2.10 0.00", "C 2.22 -0.01 -1.29", "C 2.22 -0.01 1.29", "C -1.49 -2.09 0.00", "C 0.75 -2.09 1.29", "C 0.75 -2.09 -1.29"]}}, "run_times": ["r²SCAN relaxation of the host alone in the dipole's cell, with a search for lower electronic states, in our DFT code (576 atoms): 303 s on 8 vCPUs (AMD EPYC).", "a search of a defect's sites and shapes, with the learned potential PET-MAD, 2 runs (576 atoms): 312 to 475 s each on 16 vCPUs (AMD EPYC, Intel Xeon).", "r²SCAN relaxation of the defect in the dipole's cell, with a search for lower electronic states, in our DFT code, 17 runs (576 atoms): 14 to 25 s each on one H100.", "relaxations with a learned potential, and not DFT, 7 runs (576 atoms): 7 to 21 s each on one shared H100.", "r²SCAN relaxation of the host after the guest has left, in the dipole's cell, with a search for lower electronic states, in our DFT code, 2 runs (576 atoms): 15 s each on one H100.", "HSE06 single point of the defect in the dipole's cell, with a search for lower electronic states, in our DFT code, 3 runs (576 atoms): 22 to 24 s each on one H100.", "HSE06 single point of the host alone in the dipole's cell, with a search for lower electronic states, in our DFT code (576 atoms): 27 s on one H200.", "r²SCAN relaxation of carriers that the clean core traps, in the dipole's cell, with a search for lower electronic states, in our DFT code, 2 runs (576 atoms): 332 to 744 s each on 8 vCPUs (AMD EPYC).", "dielectric-dependent r²SCAN hybrid single point of the defect in the dipole's cell, with a search for lower electronic states, in our DFT code (576 atoms): 27 s on one H100.", "dielectric-dependent r²SCAN hybrid single point of the host alone in the dipole's cell, with a search for lower electronic states, in our DFT code (576 atoms): 30 s on one H200.", "r²SCAN relaxation of the host alone in the perfect supercell, with a search for lower electronic states, in our DFT code (576 atoms): 261 s on 8 vCPUs (AMD EPYC).", "r²SCAN relaxation of the defect in the perfect supercell, with a search for lower electronic states, in our DFT code, 3 runs (576 atoms): 13 to 17 s each on one H100.", "HSE06 single point of the defect in the perfect supercell, with a search for lower electronic states, in our DFT code (576 atoms): 23 s on one H100.", "HSE06 single point of the host alone in the perfect supercell, with a search for lower electronic states, in our DFT code (576 atoms): 25 s on one H200.", "dielectric-dependent r²SCAN hybrid single point of the defect in the perfect supercell, with a search for lower electronic states, in our DFT code (576 atoms): 28 s on one H100.", "dielectric-dependent r²SCAN hybrid single point of the host alone in the perfect supercell, with a search for lower electronic states, in our DFT code (576 atoms): 42 s on one H200."]}